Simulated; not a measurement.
{"formula": "Li7Sr2CuN4", "space_group": "Imm2", "property": "effective masses", "method": {"name": "r²SCAN without spin–orbit coupling or phonons, as the bare bands' conductivity masses, averaged over each edge's carriers at 300 K", "program": "The DFT code and BoltzTraP2 26.3.1"}, "notes": ["A carrier's mass is the harmonic mean over directions.", "The distance to the next band is the least at one k-point, among the states within 0.1 eV of the edge.", "Values are capped at 50 mₑ. A heavier mass is only rough, and the interpolation's noise can make it far too light.", "Coordinates of k are in the reciprocal axes of the conventional cell."], "caution": "Some of these results are doubtful; see the notes after them.", "values": {"electron_mass_mₑ": 0.38, "electron_masses_by_direction_mₑ": {"along a": 0.2, "along b": 0.34, "along c": "over 50"}, "electron_density_of_states_mass_mₑ": 0.86, "effective_density_of_conduction_states_at_300_K_per_cm3": 2e+19, "conduction_bottom_at": "zone-boundary point k = (0.5, 0.5, 0)", "distance_to_the_next_conduction_band_eV": 0.33, "hole_mass_mₑ": 1.6, "hole_masses_by_direction_mₑ": {"along a": 0.6, "along b": 5.4, "along c": "over 50"}, "hole_density_of_states_mass_mₑ": 3.1, "effective_density_of_valence_states_at_300_K_per_cm3": 1.4e+20, "valence_top_at": "zone-boundary point k = (0.5, 0, 0.5)", "distance_to_the_next_valence_band_eV": 0.03}, "structure": {"cell": {"a": 3.706, "b": 3.812, "c": 27.11}, "sites": [["Li", "2a", 0, 0, 0], ["Li", "2a", 0, 0, 0.1463], ["Li", "2a", 0, 0, 0.4693], ["Li", "2a", 0, 0, 0.6741], ["Li", "2b", 0, 0.5, 0.3953], ["Li", "2b", 0, 0.5, 0.7171], ["Li", "2b", 0, 0.5, 0.9259], ["Sr", "2a", 0, 0, 0.5724], ["Sr", "2b", 0, 0.5, 0.8227], ["Cu", "2b", 0, 0.5, 0.2503], ["N", "2a", 0, 0, 0.3908], ["N", "2a", 0, 0, 0.7528], ["N", "2b", 0, 0.5, 0.0034], ["N", "2b", 0, 0.5, 0.6398]], "relaxed_in": "r²SCAN", "starting_structure": "a calculated one from the Materials Project"}, "ground_state": {"method": "r²SCAN", "program": "dft", "energy_above_hull_meV_per_atom": 8, "magnetic_order": "none"}, "notes_on_the_results": {"notes": ["Electrons, whose edge lies at the zone-boundary point k = (0.5, 0.5, 0): 0.20 mₑ along a, 0.34 along b and over 260 along c, with a harmonic mean of 0.38. Their density-of-states mass, with all bands and valleys, is 0.86 mₑ. At the edge's own wavevector, the next band lies 0.37 eV higher. Among the states within 0.1 eV of the edge, that vertical distance falls to about 0.33 eV.", "Holes, whose edge lies at the zone-boundary point k = (0.5, 0, 0.5): 0.60 mₑ along a, 5.40 along b and 77000 along c, with a harmonic mean of 1.61. Their density-of-states mass, with all bands and valleys, is 3.10 mₑ. At the edge's own wavevector, the next band lies 0.19 eV lower. Among the states within 0.1 eV of the edge, that vertical distance falls to about 0.03 eV.", "The gap of these bands, 0.61 eV, is well under HSE06's with spin–orbit coupling, 1.39, so a light band's mass is probably too light.", "The remaining notes are on the crystal's structure and ground state.", "At its size, the gap in r²SCAN is typically 20 to 40% too narrow, by our tests, and can be under half the real one."], "on_the_method": {"known_error": "These bands' gap is far from HSE06's, which our tests don't cover, and a light band's mass can then be off by a factor of two or more."}}, "run_times": {"this_property": ["r²SCAN single point with band energies, 6 runs (14 atoms, 144 k-points): from 9 s (bands at 155 k-points) to 16 s (bands at 320 k-points) on 16 vCPUs (AMD EPYC), summing to 77 s.", "r²SCAN single point with band energies (14 atoms, 144 k-points, bands at 2 k-points): 25 s on 4 vCPUs (Intel Xeon).", "BoltzTraP2, band interpolation and Boltzmann transport (14 atoms, 4 bands, 608 irreducible k-points): 31 s on 4 vCPUs (Intel Xeon).", "Together these used 24 vCPU-minutes."]}}